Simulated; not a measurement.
{"material": "amorphous C₄₂Si₄₂N₁₆ at 2.716 g/cm³", "nominal_atomic_percent": {"C": 42.0, "N": 16.0, "Si": 42.0}, "how_its_cells_were_made": "Learned potentials (NEPs) cooled 6 melts of about 100 atoms (starting temperature 3700 to 4400 K) at 8.2 to 39 K/ps, at the stated density. Of several coolings of each, the amorphous one of lowest energy was annealed by the learned potential PET-MAD. The amorphous ones were 6 from NEP89. VASP, in r²SCAN+rVV10 without spin, then relaxed each glass's atoms at 0 K. Springs hindered gas molecules from forming while it was hot. The density is an input. So fast a quench leaves far more dangling bonds than a real film has, and the composition may really crystallise or unmix.", "cells": 6, "density": {"method": "It's an input.", "g_per_cm3": 2.72}, "pressure": {"method": "The static pressure at that density, in r²SCAN+rVV10 by our DFT code.", "known_error": "It was within 1.5 GPa of VASP's in 19 films. It depends on the quench, and isn't a prediction of a deposited film's stress.", "gpa": -6.5}, "thermal_conductivity": {"method": "Calculated by the harmonic theory of Allen and Feldman, in r²SCAN+rVV10 without spin, by our plane-wave PAW DFT code. That relaxed each cell's atoms again at its volume, to 0.003 eV/Å, and found its force constants by perturbation theory, at 500 eV and the k-point (¼, ¼, ¼). They were interpolated to 4×4×4 wavevectors, with the long-ranged forces of the Born charges. Those forces are left out in cells 1, 2, 3, 4 and 6, where the filled and empty levels at that k-point, which may be a defect's, lie within 0.5 eV, and the levels there are smeared by 0.05 eV. A mode's diffusivity sums its couplings to the others by the heat flux, and we gave that sum's delta function a Gaussian's standard deviation of 1.8 meV, which is four spacings of the lower half of the modes. The modes have Bose–Einstein statistics, and the structure is frozen at every temperature. Anharmonicity, the long free paths of sound waves, any electrons' heat and a film's interfaces are left out.", "known_error": "It failed its check, and can read far too low. For 17 films of silicon nitride, silicon and carbon at room temperature, it gave a median 0.7 of the measured value, and 0.4 to 1.0 for eight in ten. It told them apart no better than one constant does. Hydrogenated silicon came out at a third of the measured value, and a bulk diamond-like carbon at under a tenth. Three carbon films read 0.8 to 1.5 at room temperature, and 0.4 to 0.9 at 100 K.", "numerical_tests": "In tests on ten networks' cells, more k-points moved the value at 300 K by 1% or less, and the Born charges' forces by up to 3%. Twice the atoms raised silicon's by 11%. VASP's force constants, with our own sum, agreed within about 1% in one cell.", "cautions": ["Some of these results are doubtful; see the notes after them."], "at_300_k_w_per_m_k": 1.28, "its_standard_error_over_the_cells": 0.03, "by_cell_at_300_k_w_per_m_k": {"1": 1.22, "2": 1.2, "3": 1.36, "4": 1.29, "5": 1.35, "6": 1.26}, "thermal_diffusivity_at_300_k_mm2_per_s": 0.63, "by_temperature_w_per_m_k": {"100 K": 0.503, "150 K": 0.804, "200 K": 1.02, "250 K": 1.17, "300 K": 1.28, "400 K": 1.41, "500 K": 1.49, "600 K": 1.53}, "notes_on_the_results": {"cautions": ["In cells 3 and 5, halving or doubling the Gaussian changes the value at 300 K by 13 to 15%.", "In every cell, halving or doubling the Gaussian changes the value at 100 K by 21 to 31%."]}}, "minimum_thermal_conductivity": {"method": "Cahill and Pohl's formula, for comparison, with the speeds of sound from Voigt's averages of VASP's r²SCAN+rVV10 elastic constants. For those a learned potential proposed how the ions follow a strain.", "known_error": "For 17 films, the value at 300 K was a median 0.75 of the measured one, and 0.55 to 1.5 for eight in ten. It told them apart no better than one constant does.", "longitudinal_and_transverse_speeds_km_per_s": [10.1, 6.19], "at_300_k_w_per_m_k": 1.6, "at_high_temperature_w_per_m_k": 2.4}, "thermodynamics": {"method": "Our harmonic sums over the same r²SCAN+rVV10 modes of our DFT code, at constant volume.", "known_error": "They weren't checked against measurements. They leave out anharmonicity, expansion, the glass transition and the configurational entropy.", "heat_capacity_j_per_g_k": {"100 K": 0.164, "150 K": 0.333, "200 K": 0.493, "250 K": 0.633, "300 K": 0.749, "400 K": 0.917, "500 K": 1.03, "600 K": 1.1}, "vibrational_entropy_at_300_k_j_per_k_and_mole_of_atoms": 10.2, "zero_point_energy_mev_per_atom": 107.0}, "vibrations": {"method": "Our sums over the same harmonic r²SCAN+rVV10 modes and Allen–Feldman diffusivities of our DFT code, with the cells pooled. A participation ratio is 1 where all atoms share a mode's energy equally.", "known_error": "They weren't checked against measurements. In four cells of various glasses, VASP's wavenumbers agreed within about 5 cm⁻¹ (root mean square). So small a cell describes the lowest band poorly, and overstates a localised mode's participation ratio.", "columns": ["per cent of the modes", "their mean diffusivity in mm²/s", "per cent of the conductivity at 300 K", "their mean participation ratio at Γ", "per cent of the infrared intensity at Γ, by the Born charges of cell 5"], "by_wavenumber_per_cm": {"0 to 100": [0.6, 4.229, 7.3, 0.07, 0.0], "100 to 200": [5.7, 1.448, 21.9, 0.4, 0.4], "200 to 300": [12.3, 0.82, 24.7, 0.45, 1.3], "300 to 400": [14.9, 0.686, 22.6, 0.44, 3.1], "400 to 500": [11.7, 0.543, 12.3, 0.45, 5.4], "500 to 600": [10.8, 0.346, 6.0, 0.38, 10.6], "600 to 700": [11.0, 0.189, 2.8, 0.28, 19.8], "700 to 800": [10.5, 0.126, 1.4, 0.2, 24.6], "800 to 900": [9.8, 0.107, 0.9, 0.17, 16.9], "900 to 1000": [6.4, 0.067, 0.3, 0.1, 8.8], "1000 to 1100": [3.1, 0.032, 0.0, 0.05, 5.3], "1100 to 1200": [0.6, 0.011, 0.0, 0.03, 0.0], "1200 to 1300": [0.6, 0.003, 0.0, 0.03, 0.0], "1300 to 1400": [0.6, 0.006, 0.0, 0.03, 0.6], "1400 to 1500": [1.0, 0.002, 0.0, 0.03, 0.2], "1500 to 1600": [0.2, 0.001, 0.0, 0.02, 1.0], "1700 to 1800": [0.1, 0.008, 0.0, 0.02, 2.1], "2100 to 2200": [0.1, 0.0, 0.0, 0.02, 0.0]}}, "run_times": ["r²SCAN+rVV10 relaxation, perturbation theory and Allen–Feldman sums in our DFT code, 5 runs (100 atoms): 414 to 496 s each on 16 vCPUs (AMD EPYC).", "r²SCAN+rVV10 relaxation, perturbation theory with a field and Allen–Feldman sums in our DFT code (100 atoms): 571 s on 16 vCPUs (AMD EPYC)."]}